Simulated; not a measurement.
{"formula": "LaAu5In", "space_group": "I-4m2", "property": "optical response and colour of a metal", "method": {"name": "r²SCAN", "program": "dft", "known_error": "In our tests on 21 metals, its reflectance near 633 nm missed the measured one by 4 percentage points in the median, but by 19 to 28 in copper, TiN and AuAl₂, and in an earlier test by 38 in VN."}, "notes": ["The spectrum is that of independent particles, without local fields or spin–orbit coupling. The free electrons' damping isn't calculated, but taken as 0.1 eV. The transitions between bands are smeared by 0.1 eV, and their lifetimes, which would smooth peaks and dips, are left out.", "A reflectance is a flat surface's at normal incidence, and the colour is that of its mirror reflection in daylight. They and ε are means over polarisations. The film is free-standing and has that mean ε, and the sunlight is AM1.5G. The sphere is far smaller than the wavelength, and a value for a range is a mean over photon energy. The dip is the lowest clear local minimum from 390 to 750 nm, and its place is only rough.", "r²SCAN puts the filled d bands of Au too high, so any transitions from them begin too low, in a true metal by some tenths of an eV. r²SCAN misplaces the f levels of La, so the transitions from or to them are unreliable.", "The lowest plasmon is taken as the first energy at which ε₁ rises through zero with an ε₂ under 2, or under 5 if that zero is sharp. The strongest peak of energy loss can lie far higher. Over 8 eV ε₁ often grazes zero, so the plasmon can be many eV wide, and another zero could have counted. Its energy hasn't been tested against measurement."], "structure": {"cell": {"a": 7.246, "c": 5.486}, "sites": [["La", "2a", 0, 0, 0], ["Au", "2c", 0, 0.5, 0.25], ["Au", "8g", 0.3064, 0.3064, 0], ["In", "2d", 0, 0.5, 0.75]], "relaxed_in": "r²SCAN", "starting_structure": "a calculated one, made by putting other elements into a structure from the Materials Project or the Crystallography Open Database and relaxing it with the learned potential PET-OMat"}, "values": {"unscreened_plasma_energy_of_free_electrons_eV": 4.62, "least_unscreened_plasma_energy_over_polarisations_eV": 4.47, "polarisation_of_plasmon_and_onset": "none, as they are those of the mean ε", "lowest_plasmon_eV": 10.89, "interband_onset_eV": null, "reflectance_percent": {"450 nm": 53, "550 nm": 61, "633 nm": 63, "650 nm": 61}, "permittivity_at_633_nm": {"ε1": -5.8, "ε2": 26}, "dip_in_reflectance": {"wavelength_nm": 740, "reflectance_percent": 57}, "interband_ε2": {"0.5 eV": 77, "0.75 eV": 46, "1 eV": 36, "1.25 eV": 29, "1.5 eV": 21, "2 eV": 24, "3 eV": 12, "5 eV": 6.3}, "plasmonic_quality_−ε1/ε2_at_633_nm": 0.22, "colour_CIELAB": {"L*": 82, "a*": 1, "b*": 7, "C*": 7}, "sunlight_absorbed_by_an_opaque_piece_percent": 38, "daylight_through_a_10_nm_film_percent": 24, "width_of_hyperbolic_range_eV": 0.0, "absorption_of_a_small_sphere_in_water_um2_per_um3": {"400 to 700 nm": 18, "700 to 1350 nm": 5.4}, "mean_interband_ε2_from_800_to_2500_nm": 39}, "ground_state": {"method": "r²SCAN", "program": "dft", "energy_above_hull_meV_per_atom": 0, "magnetic_order": "none"}, "notes_on_the_results": {"notes": ["The free electrons' plasma energy is 4.62 eV (4.5 across c and 4.9 along c). With the transitions between bands, the lowest plasmon lies at 10.89 eV, where the mean ε₁ rises through zero and ε₂, with the free electrons' part, is 1.7.", "Up to 8 eV, the mean ε₂ of the transitions between bands has a local peak of 76 at 0.4 eV. It is already over 1 at 0.3 eV, the lowest energy that is looked at, so no onset is given. A clear window, in which it stays under 1 just above the plasmon, is looked for only where the plasmon lies under 5 eV.", "At 633 nm, by axis, ε is −9.7 + 24i across c and 2.0 + 29i along c. Depending on the polarisation, it reflects 65% across c and 58% along c, a contrast of 7 points.", "The absorption of a small sphere of it in water has no strong, clear peak between 0.5 and 5 eV, but rises to 77 μm² per μm³ by 5 eV. The sphere's plasmon needs ε₁ near −3.5 and a small ε₂.", "From 1.49 eV to 1.98 eV, ε₁ is negative for one polarisation and positive for another. But to count as hyperbolic it has to be larger in size than ε₂ in both, and no such range is 0.05 eV wide. Within that stretch it comes nearest at 1.88 eV, where ε is −6.6 + 26i across c and 7.2 + 26i along c."]}, "run_times": {"this_property": ["r²SCAN single point with independent-particle optics (7 atoms, 8×8×8 k-mesh, 116 bands, k·p interpolation between the k-points): 84 s on 4 vCPUs (AMD EPYC)."]}}